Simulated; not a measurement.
{"formula": "Ca2Ni5C3", "space_group": "P4/mbm", "property": "optical response and colour of a metal", "method": {"name": "r²SCAN", "program": "dft", "known_error": "In our tests on 21 metals, its reflectance near 633 nm missed the measured one by 4 percentage points in the median, but by 19 to 28 in copper, TiN and AuAl₂, and in an earlier test by 38 in VN."}, "notes": ["The spectrum is that of independent particles, without local fields or spin–orbit coupling. The free electrons' damping isn't calculated, but taken as 0.1 eV. The transitions between bands are smeared by 0.1 eV, and their lifetimes, which would smooth peaks and dips, are left out.", "A reflectance is a flat surface's at normal incidence, and the colour is that of its mirror reflection in daylight. They and ε are means over polarisations. The film is free-standing and has that mean ε, and the sunlight is AM1.5G. The sphere is far smaller than the wavelength, and a value for a range is a mean over photon energy.", "The lowest plasmon is taken as the first energy at which ε₁ rises through zero with an ε₂ under 2, or under 5 if that zero is sharp. The strongest peak of energy loss can lie far higher. Over 8 eV ε₁ often grazes zero, so the plasmon can be many eV wide, and another zero could have counted. Its energy hasn't been tested against measurement."], "values": {"unscreened_plasma_energy_of_free_electrons_eV": 3.04, "least_unscreened_plasma_energy_over_polarisations_eV": 2.97, "polarisation_of_plasmon_and_onset": "none, as they are those of the mean ε", "lowest_plasmon_eV": 12.18, "interband_onset_eV": null, "reflectance_percent": {"450 nm": 43, "550 nm": 48, "633 nm": 54, "650 nm": 56}, "permittivity_at_633_nm": {"ε1": -5.4, "ε2": 13}, "interband_ε2": {"0.5 eV": 35, "0.75 eV": 35, "1 eV": 23, "1.25 eV": 23, "1.5 eV": 22, "2 eV": 12, "3 eV": 7.8, "5 eV": 3.6}, "plasmonic_quality_−ε1/ε2_at_633_nm": 0.42, "colour_CIELAB": {"L*": 75, "a*": 2, "b*": 6, "C*": 6}, "sunlight_absorbed_by_an_opaque_piece_percent": 46, "daylight_through_a_10_nm_film_percent": 38, "width_of_hyperbolic_range_eV": 0.0, "absorption_of_a_small_sphere_in_water_um2_per_um3": {"400 to 700 nm": 25, "700 to 1350 nm": 6.7}, "mean_interband_ε2_from_800_to_2500_nm": 28}, "structure": {"cell": {"a": 8.157, "c": 3.879}, "sites": [["Ca", "4g", 0.1545, 0.6545, 0], ["Ni", "2a", 0, 0, 0], ["Ni", "8j", 0.0786, 0.212, 0.5], ["C", "2b", 0, 0, 0.5], ["C", "4h", 0.4421, 0.9421, 0.5]], "relaxed_in": "r²SCAN", "starting_structure": "a guess, made by putting other elements into another crystal's structure, and relaxing or resizing it with learned potentials"}, "ground_state": {"method": "r²SCAN", "program": "dft", "energy_above_hull_meV_per_atom": 7, "magnetic_order": "none"}, "notes_on_the_results": {"notes": ["The free electrons' plasma energy is 3.04 eV (3.0 across c and 3.2 along c). The mean ε₁ first rises through zero at 1.10 eV, but with an ε₂ of 22 that is too damped to count as a plasmon. The lowest zero that is sharp, or has little loss, is the plasmon at 12.18 eV.", "Up to 8 eV, the mean ε₂ of the transitions between bands has a local peak of 5.1 at 7.4 eV. It is already over 1 at 0.3 eV, the lowest energy that is looked at, so no onset is given. A clear window, in which it stays under 1 just above the plasmon, is looked for only where the plasmon lies under 5 eV.", "At 633 nm, by axis, ε is −7.6 + 15i across c and −0.94 + 7.9i along c. Depending on the polarisation, it reflects 61% across c and 41% along c, a contrast of 20 points.", "Between 0.5 and 5 eV, a small sphere of it in water absorbs with its most prominent peak at 4.00 eV, where its cross-section for each volume is 64 μm² per μm³ and ε is −1.0 + 4.3i for the polarisation that absorbs most. The sphere's plasmon needs ε₁ near −3.5 and a small ε₂.", "From 2.87 eV to 4.33 eV, ε₁ is negative for one polarisation and positive for another, and that is the widest of several such stretches. But to count as hyperbolic it has to be larger in size than ε₂ in both, and no such range is 0.05 eV wide. Within that stretch it comes nearest at 3.71 eV, where ε is −1.7 + 5.2i across c and 1.5 + 4.7i along c."]}, "run_times": {"this_property": ["r²SCAN single point with independent-particle optics (20 atoms, 224 k-points, 112-point k-mesh for the optics, 276 bands, k·p interpolation between the k-points): 3.5 min on 4 vCPUs (Intel Xeon)."]}}